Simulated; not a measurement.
{"formula": "GeTe", "space_group": "R3m", "property": "the elastic constants, and the bulk, shear and Young's moduli", "method": {"name": "small strains, starting from the crystal as relaxed in r²SCAN", "program": "our DFT code", "run_in": "r²SCAN", "as_run": ["Our DFT code strained the relaxed crystal, in r²SCAN."], "by_quantity": ["bulk modulus: r²SCAN, Hill's mean"], "in_general": "The cell is strained slightly along each independent direction, its atoms are relaxed, and the elastic constants are read from the stresses, in the ground state's own method and magnetic order. The moduli are Hill's means for a dense polycrystal at 0 K. They say how a perfect crystal gives at first, and nothing of when it yields or breaks. Our DFT code, VASP or ABINIT gives the forces and stresses, and our own scripts fit the constants to them. Outside our DFT code they also relax the atoms, and they correct VASP's stress for its cutoff."}, "notes": ["Our DFT code strained the relaxed crystal, in r²SCAN."], "caution": "Some of these results are doubtful; see the notes after them.", "structure": {"cell": {"a": 4.187, "c": 11.058}, "sites": [["Ge", "3a", 0, 0, 0], ["Te", "3a", 0, 0, 0.4637]], "relaxed_in": "r²SCAN", "starting_structure": "a calculated one from the Materials Project"}, "values": {"bulk_modulus_in_GPa": 32, "shear_modulus_in_GPa": 24, "Young's_modulus_in_GPa": 57}, "notes_on_the_results": {"notes": ["Elastic constants in GPa (atoms relaxed under strains of about 1%, x along a and y in the plane of a and b): C₁₁ = 92.3, C₁₂ = 19.5, C₁₃ = 17.7, C₃₃ = 30.4, C₄₄ = 27.0, C₁₄ = −17.2.", "A polycrystal, by Hill's mean: bulk modulus 31.7 GPa, shear modulus 23.9 GPa, Young's modulus 57.3 GPa, Poisson's ratio 0.20. The crystal is so anisotropic that the mean is only a rough guide, since Reuss's and Voigt's bounds put the shear modulus between 19.0 and 28.8 GPa."]}, "run_times": {"this_calculation": ["Our DFT code, r²SCAN relaxation in a fixed cell for the elastic constants, 5 runs (2 atoms, 1,024 k-points): from 6 s (3 steps) to 14 s (4 steps) on 4 vCPUs (AMD EPYC), summing to 61 s."]}}